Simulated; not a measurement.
{"formula": "Ag2MgScF7", "space_group": "Imm2", "property": "surface energy and band edges", "of": {"face": "(0 1 1)", "terminations": ["2 F, with F at 0.43 Å beneath it as cut", "F, with F at 1.57 Å beneath it as cut"]}, "method": {"name": "r²SCAN on a slab", "program": "dft"}, "notes": ["The cut isn't flat, but goes round some atoms.", "The cut breaks 8.3 Ag–F (2.35 to 2.45 Å) and 4.1 Mg–F (1.98 Å) bonds per nm², besides 2.1 Ag–F (2.82 Å) contacts, for the two new faces together.", "The slab's two sides differ, so its energy and stress are their means, and any pair of numbers is in the order of the terminations.", "The slab is bare and stoichiometric. A learned potential (PET-OMat) chose its cut.", "The remaining notes are on the crystal's structure and ground state.", "r²SCAN puts Cu's and Ag's filled d levels too high, so such a compound's gap is typically 1 to 2 eV too narrow, and can close."], "caution": "Some of these results are doubtful; see the notes after them.", "structure": {"cell": {"a": 7.408, "b": 10.487, "c": 7.779}, "sites": [["Ag", "4c", 0.2431, 0, 0], ["Ag", "4d", 0, 0.2632, 0.2132], ["Mg", "4c", 0.2483, 0, 0.4644], ["Sc", "4d", 0, 0.2482, 0.7166], ["F", "2a", 0, 0, 0.3841], ["F", "2b", 0, 0.5, 0.0402], ["F", "4d", 0, 0.1535, 0.9452], ["F", "4d", 0, 0.349, 0.4921], ["F", "8e", 0.1983, 0.1325, 0.6393], ["F", "8e", 0.1995, 0.3674, 0.7884]], "relaxed_in": "r²SCAN", "starting_structure": "a calculated one from the Materials Cloud three-dimensional crystals database, as copied in the data set Massive Atomic Diversity", "slab": {"atoms": 66, "thickness_A": 18.7, "surface_cell": {"a": 7.41, "b": 7.51, "gamma": 60.4}}}, "values": {"mean_surface_energy_J_per_m2": null, "ionisation_energy_eV": null, "electron_affinity_eV": null}, "ground_state": {"method": "r²SCAN", "program": "dft", "energy_above_hull_meV_per_atom": 8, "magnetic_order": "none"}, "notes_on_the_results": {"notes": ["As cut, the slab has an electric field inside, from a polar cut or from charge that passes between its sides, and it wasn't relaxed. Another termination of this face needn't have one. Such a field tilts a slab's levels, and makes its energy depend on its thickness. So its figures are unreliable, and none is given as a value."], "on_the_method": {"known_error": "None applies, since it gives no value."}}, "run_times": {"this_property": ["The learned potential PET-OMat, first guess at the structure, which DFT may not use (22 atoms): 15 s on 4 vCPUs (AMD EPYC).", "The learned potential PET-OMat, screening and relaxations of candidate slabs, 5 runs (at most 128 atoms): from 2.6 min (1 face) to 15 min (12 faces) on 16 vCPUs (AMD EPYC), summing to 32 min.", "r²SCAN single point, 29 runs: from 15 s (44 atoms, 24 k-points) to 10 min (154 atoms, 32 k-points, cell with vacuum) on 16 vCPUs (AMD EPYC), summing to 56 min.", "r²SCAN single point, 6 runs (22 atoms): from 19 s (36 k-points) to 42 s (90 k-points) on 4 vCPUs (AMD EPYC), summing to 2.6 min.", "r²SCAN relaxation in a fixed cell, 4 runs (6 k-points, cell with vacuum): from 2.3 min (88 atoms, 12 steps) to 3.9 min (132 atoms, 9 steps) on 16 vCPUs (AMD EPYC), summing to 12 min.", "r²SCAN single point with band energies, 2 runs (132 atoms, 6 k-points, bands at 17 k-points, cell with vacuum): 3.6 to 3.9 min each on 16 vCPUs (AMD EPYC).", "r²SCAN single point with band energies (22 atoms, 3×3×3 k-mesh, bands at 1 k-point): 14 s on 4 vCPUs (AMD EPYC).", "HSE06 single point with band energies (22 atoms, 3×3×3 k-mesh, bands at 1 k-point): 41 s on 16 vCPUs (AMD EPYC).", "Together these used 29 vCPU-hours.", "These runs were for 12 cuts of its faces together."]}}